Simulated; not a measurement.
{"formula": "Pb2NpO5", "space_group": "Immm", "property": "electric field gradients and quadrupole couplings", "method": {"name": "r²SCAN+U (U = 1 eV on Np)", "program": "dft", "known_error": "In our tests on 74 crystals, none a known magnet or with a U, 83 quadrupole couplings lay typically 10% from the measured ones, but small ones can be far off, and in four salts with nearly degenerate d orbitals Fe's Mössbauer splittings were mostly 1.6 to 3 times too large."}, "notes": ["The gradients are for atoms at rest. Vzz is the tensor's principal value of largest size. A coupling is the size of eQVzz/h, for the isotope's tabulated quadrupole moment Q (Stone, IAEA, INDC(NDS)-0833, 2021). A site's number counts its element's sites in the structure's order.", "Spin–orbit coupling is left out, which can move the gradients at and beside Pb and Np. In our tests it moved some heavy elements' by next to nothing, and Bi's in Bi₂Se₃ by over half.", "We haven't compared a gradient at Pb with measurement, so the known error doesn't cover it.", "The gradients are those of the magnetic state, whose order, uneven filling of the orbitals or slight distortion can give a site a gradient or an asymmetry that the structure's symmetry forbids. Where it makes a site's atoms differ, the largest is given. An NQR line leaves out the hyperfine field of that order, which would split it.", "The remaining notes are on the crystal's structure and ground state.", "The ground state's moments on neptunium are the spins alone, without the orbital moments that spin–orbit coupling brings. The real moments on neptunium, and their order, may be quite different, or they may vanish.", "With spin–orbit coupling a gap in r²SCAN+U is usually too narrow, so it needn't be nearer the real one than the gap without.", "r²SCAN+U can choose the wrong magnetic order, or give one to a crystal that really has none."], "caution": "Some of these results are doubtful; see the notes after them.", "structure": {"cell": {"a": 4.24, "b": 5.873, "c": 10.538}, "sites": [["Pb", "4i", 0, 0, 0.3289], ["Np", "2a", 0, 0, 0], ["O", "2b", 0, 0.5, 0.5], ["O", "8l", 0, 0.2354, 0.1433]], "relaxed_in": "r²SCAN+U (U = 1 eV on Np)", "starting_structure": "a calculated one from the Alexandria database"}, "values": {"sites": {"Pb": {"Vzz_1e21_V_per_m2": 14.0, "asymmetry": 0.9}, "Np": {"Vzz_1e21_V_per_m2": null}, "O1": {"Vzz_1e21_V_per_m2": 3.68, "asymmetry": 0.57, "Vzz_axis": "along a (towards a neighbouring Np)", "isotope": "17O", "quadrupole_coupling_size_MHz": 2.28, "highest_NQR_line_MHz": 0.648}, "O2": {"Vzz_1e21_V_per_m2": 1.65, "asymmetry": 0.91, "Vzz_axis": "at 26° to its shortest bond (to Np)", "isotope": "17O", "quadrupole_coupling_size_MHz": 1.02, "highest_NQR_line_MHz": 0.274}}}, "ground_state": {"method": "r²SCAN+U", "program": "dft", "energy_above_hull_meV_per_atom": 6, "magnetic_order": "antiferromagnetic"}, "notes_on_the_results": {"notes": ["In 10²¹ V/m², Vzz comes out as +21.7 (asymmetry 0.74) at Np. That isn't given as a value, since the f shell may be partly filled, and this calculation can't be relied on for which of its orbitals are filled.", "By Löwdin's projections, O1's p orbital along the axis of Vzz holds 1.48 electrons, and the two across it 1.64 each on average; O2's p orbital along the axis of Vzz holds 1.55 electrons, and the two across it 1.63 each on average. These counts move charge from anions to cations, so they compare only between sites with like neighbours, and to about 0.03 electron. In our tests an imbalance of under 0.2 electron followed the gradient poorly.", "Where the asymmetry is near 1, Vzz's sign and axis say little.", "The remaining notes are on the crystal's structure and ground state.", "The electrons with a U may settle in several states, and this is the lowest that a search found in this cell."]}, "run_times": {"this_property": ["r²SCAN+U single point with electric field gradients (16 atoms, 216 k-points, spin-polarised): 29 s on 16 vCPUs (Intel Xeon).", "r²SCAN+U single point (16 atoms, 216 k-points, spin-polarised): 47 s on 16 vCPUs (Intel Xeon).", "Together these used 20 vCPU-minutes."]}}